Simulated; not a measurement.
{"formula": "Cs2Rb3Br5", "space_group": "C2/m", "property": "point defect", "of": {"defect": "interstitial Cs"}, "method": {"name": "r²SCAN+rVV10 supercell at one k-point, searched from several starting structures in PBEsol, corrected for its size, and set against HSE06's band edges", "program": "VASP 6.6.1, with our DFT code for the band edges and the permittivity, and pydefect 0.10.1 for the correction"}, "notes": ["Charges from +1 to −1 were calculated, in a supercell of 50 atoms whose images lie 12.7 Å apart. There, at one mean-value k-point, away from Γ, VASP relaxed seven defect structures with PBEsol, and then, with r²SCAN+rVV10, the best at each charge that the defect held. A relaxation stops, often at its first step in the second functional, once it is predicted to gain under 4 meV more in the first or 8 meV in the second, and that gain is counted. One that runs out of steps may have up to 50 meV left. The size correction (after Kumagai and Oba) uses a static permittivity of 4.7 to 5.9 by axis.", "Only its likeliest places were calculated, so a lower one may have been missed. Only the nearest neighbours are listed, so longer bonds may be left out. HSE06 often makes so wide a gap too narrow, by a few tenths of an eV or, in the widest, by over 2 eV, so levels may lie further from one edge or both than is given, and one just inside the true gap may be missed. The edges' error also passes into the formation energies of charged states, and of those with a shallow or localised carrier.", "The remaining notes are on the crystal's structure and ground state.", "The gap of a halide in r²SCAN+rVV10 is typically 25 to 35% too narrow, by our tests."], "caution": "Some of these results are doubtful; see the notes after them.", "values": {"host_band_gap_eV": 5.2, "stable_charges": [1, 0], "transition_levels": [{"charges": "+1/0", "above_valence_band_eV": 4.99, "below_conduction_band_eV": 0.21, "kind": "shallow donor"}], "formation_energy_with_fermi_level_at_valence_band_top_eV": {"+1": -3.33, "0": 1.66}, "formation_energy_with_fermi_level_in_mid_gap_eV": -0.73, "growth_for_these_energies": {"favours_the_defect": "most", "chemical_potentials_from_elements_at_0_K_eV": {"Cs": -0.15}, "in_equilibrium_with": ["the phases into which the crystal would decompose, in its place", "elemental Rb", "solid CsBr from the Materials Project", "solid RbBr from the Materials Project"]}, "opposite_growth": {"chemical_potentials_from_elements_at_0_K_eV": {"Cs": -3.04}, "in_equilibrium_with": ["the phases into which the crystal would decompose, in its place", "Br₂ gas at 1000 K and 1 bar", "solid CsBr from the Materials Project"], "adds_to_formation_energy_eV": 2.89}}, "structure": {"cell": {"a": 17.857, "b": 4.737, "c": 12.73, "beta": 126.7}, "sites": [["Cs", "4i", 0.17, 0, 0.7689], ["Rb", "2a", 0, 0, 0], ["Rb", "4i", 0.3864, 0, 0.6265], ["Br", "2d", 0, 0.5, 0.5], ["Br", "4i", 0.2076, 0, 0.3034], ["Br", "4i", 0.4027, 0, 0.0834]], "relaxed_in": "r²SCAN+rVV10", "starting_structure": "a calculated one from the Alexandria database"}, "ground_state": {"method": "r²SCAN+rVV10", "program": "our DFT code", "energy_above_hull_meV_per_atom": 54, "magnetic_order": "none"}, "notes_on_the_results": {"notes": ["Aligned by the mean electrostatic potential, HSE06's valence-band top lies 0.46 eV below r²SCAN+rVV10's, and its conduction-band bottom 0.27 eV above r²SCAN+rVV10's, whose gap is 4.47 eV with the supercell's settings. Unless it is said below, a deep level stays put while those edges move, so its depth changes by that edge's shift.", "The level (+1/0) is shallow: no deeper state of its electron was found by a search that began in PBEsol, and a hydrogen-like model with a calculated band mass of 0.41 free-electron masses binds it by roughly 0.21 eV.", "At a charge of +1, it has 5 Br at 3.30 to 3.91 Å, 3 Cs at 3.54 to 3.85 Å and 1 Rb at 4.03 Å, and 2 Cs atoms have moved 0.7 Å away from it.", "These energies put the crystal 54 meV per atom above its competing phases of other formulas, so it is taken as level with them, which narrows the chemical potentials' range or fixes them. From its element at 0 K, whatever else that would form, it costs 0.15 eV less.", "Br₂ is taken as no richer than at 1000 K and 1 bar, and all else is at 0 K. With the Fermi level less than 3.33 eV above the valence-band top its energy is below zero, so it would form until it had pushed the Fermi level back. No growth is in equilibrium with so unstable a crystal. Its own atoms' chemical potentials are on average 0.05 eV higher than those that are used, and one element's may be many times that, which would shift the formation energies, but not the levels."], "on_the_method": {"known_error": "This sort of defect wasn't checked systematically, but donors' levels deeper than 0.1 eV were 0.4 eV from measured ones on average, and anion vacancies' 0.6 eV; formation energies were 0.5 eV off for Schottky and Frenkel pairs, nearly all in halides, and a like calculation of neutral oxygen vacancies was 0.8 eV off."}}, "run_times": {"this_property": ["Our DFT code, r²SCAN single point, 2 runs (10 atoms): 9 s (24 k-points) and 19 s (108 k-points) on 4 vCPUs (Intel Xeon).", "Our DFT code, r²SCAN single point with band energies (10 atoms, 24 k-points, bands at 74 k-points): 11 s on 16 vCPUs (Intel Xeon).", "Our DFT code, r²SCAN single point with band energies, 2 runs (10 atoms): 12 s (24 k-points, bands at 5 k-points) and 12 s (54 k-points, bands at 4 k-points) on 4 vCPUs (Intel Xeon).", "Our DFT code, HSE06 single point (10 atoms, 24 k-points): 62 s on 16 vCPUs (Intel Xeon).", "Our DFT code, r²SCAN DFPT Γ-point phonons, permittivity and Born charges with their ground state (10 atoms, 24 k-points, further k-points of its own for the field's response): 27 s on 16 vCPUs (Intel Xeon).", "pydefect, finite-size charge corrections, 6 runs: 2 s each on 4 vCPUs (AMD EPYC), summing to 12 s.", "Its runs, timed or not, include those on the perfect crystal, and any on an element, but not those behind its hull of competing phases."]}}